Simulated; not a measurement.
{"formula": "SnNbSe2", "space_group": "P6_3/mmc", "property": "surface energy and work function", "of": {"face": "(0 0 0 1)", "terminations": ["Se, with Nb at 1.66 Å beneath it as cut", "Sn, with Se at 2.93 Å beneath it as cut"]}, "method": {"name": "r²SCAN on a slab", "program": "dft", "known_error": "In our r²SCAN tests, work functions were 0.2 eV too low on average and up to 0.7 (37 faces of 16 crystals), and five elements' mean surface energies within 21% of measurement; compounds' are untested."}, "notes": ["The surface stress is rough: in our test on one face of a metal, it went from 0.8 to 1.9 N/m with the mesh and the thickness.", "The cut breaks 9.7 Sn–Se (2.93 Å) bonds per nm², for the two new faces together.", "The slab's two sides differ, so its energy and stress are their means, and any pair of numbers is in the order of the terminations.", "The slab is bare and stoichiometric. A learned potential (PET-OMat) chose its cut and starting positions, from which r²SCAN relaxed it, with its middle held. A reconstruction may have been missed, and no other thickness was tried.", "The values leave out spin–orbit coupling."], "caution": "Some of these results are doubtful; see the notes after them.", "values": {"mean_surface_energy_J_per_m2": 0.33, "work_function_eV": [5.58, 3.38], "mean_tensile_surface_stress_averaged_over_directions_N_per_m": -0.3, "outer_atoms_move_out_from_slab_middle_A": [{"Se": -0.02}, {"Sn": -0.2}]}, "structure": {"cell": {"a": 3.455, "c": 18.344}, "sites": [["Sn", "2a", 0, 0, 0], ["Nb", "2c", "1/3", "2/3", 0.25], ["Se", "4e", 0, 0, 0.1597]], "relaxed_in": "r²SCAN", "starting_structure": "a calculated one from the Alexandria database", "slab": {"atoms": 8, "thickness_A": 18.3, "surface_cell": {"a": 3.45, "b": 3.45, "gamma": 120.0}}}, "ground_state": {"method": "r²SCAN", "program": "dft", "energy_above_hull_meV_per_atom": 23, "magnetic_order": "none"}, "notes_on_the_results": {"notes": ["The crystal itself has a stress across the face that comes to 0.4 N/m, so the surface stress may be off by about as much.", "The atoms of so soft a crystal can stay where the learned potential left them, with forces under the limit, so the outer atoms' moves are unsure."]}, "run_times": {"this_property": ["The learned potential PET-OMat, first guess at the structure, which DFT may not use (8 atoms): 8 s on 4 vCPUs (AMD EPYC).", "The learned potential PET-OMat, screening and relaxations of candidate slabs, 3 runs (at most 112 atoms): from 74 s (1 face) to 6.5 min (13 faces) on 16 vCPUs, summing to 9.2 min.", "r²SCAN relaxation in a fixed cell (8 atoms, 121 k-points, cell with vacuum, 4 steps): 37 s on 4 vCPUs (Intel Xeon).", "r²SCAN relaxation in a fixed cell, 4 runs (cell with vacuum): from 75 s (32 atoms, 22 k-points, 7 steps) to 12 min (64 atoms, 12 k-points, 14 steps) on 16 vCPUs, summing to 18 min.", "r²SCAN single point, 4 runs (8 atoms): from 50 s (1,024 k-points) to 2.0 min (1,056 k-points) on 4 vCPUs (Intel Xeon), summing to 5.1 min.", "r²SCAN single point, 6 runs: from 34 s (32 atoms, 48 k-points, cell with vacuum) to 3.5 min (64 atoms, 24 k-points, cell with vacuum) on 16 vCPUs, summing to 11 min.", "Together these used 11 vCPU-hours.", "These runs were for 5 cuts of its faces together."]}}